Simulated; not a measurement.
{"formula": "Ca3Cu4Si4", "space_group": "Immm", "property": "relaxed structure and formation energy", "method": {"name": "r²SCAN", "program": "dft", "known_error": "On alloys and other crystals with few anions or none in our tests, it missed measured formation enthalpies by 0.05 eV per atom and volumes by 1.5% on average. Its competing phases and elements may have used one too. Put on one zero, their energies agreed within 0.13 meV per atom in nine of ten, but about one magnetic run in fifty ended in another state."}, "notes": ["A learned potential took the relaxation's first steps, and DFT finished it. No distortion of lower symmetry was looked for, except any that an order of spins or orbitals brings, so the crystal may be unstable against one.", "The hull is built from a list of measured and predicted phases of these elements, in the same method. Most of those were relaxed by a learned potential and then loosely by DFT, which in a few left the potential's cell as it was.", "In our tests the cohesive energies of 22 transition metals missed by 0.4 eV per atom on average, and a compound carries its elements' errors in proportion.", "The states at the Fermi level are averaged over about 0.1 eV.", "A label such as Ca1 counts that element's sites, in the structure's order.", "The formation energy is relative to fcc Ca, fcc Cu and diamond Si.", "Our list of phases has no other structure of this formula, so none was compared."], "values": {"formation_energy_eV_per_atom": -0.434, "energy_above_hull_meV_per_atom": 6, "cohesive_energy_eV_per_atom": 4.12, "band_gap_eV": 0.0, "states_at_fermi_level_per_eV_per_atom": 0.38, "unenhanced_sommerfeld_coefficient_mJ_per_K2_per_mol_of_atoms": 0.91, "density_g_per_cm3": 4.06, "volume_Å3_per_atom": 18.09, "magnetic_order": "none", "dimensions_of_bonding": 3, "is_polar": false, "nearest_neighbours_Å": {"Cu–Si": 2.34, "Ca–Cu": 3.09}, "neighbours": {"Ca1": "4 Cu at 3.09 Å and 8 Si at 3.14 Å", "Ca2": "8 Cu (2 at 3.11, 2 at 3.14 and 4 at 3.16 Å) and 6 Si (4 at 3.12 and 2 at 3.13 Å) [1 more Si at 3.59 Å]", "Cu1": "4 Si at 2.40 Å, 4 Cu at 2.91 Å and 4 Ca (2 at 3.11 and 2 at 3.14 Å)", "Cu2": "3 Si at 2.34 Å and 6 Ca (2 at 3.09 and 4 at 3.16 Å)", "Si1": "2 Cu at 2.34 Å, 1 Si at 2.35 Å and 6 Ca (2 at 3.13 and 4 at 3.14 Å)", "Si2": "5 Cu (1 at 2.34 and 4 at 2.40 Å) and 4 Ca at 3.12 Å [1 more Ca at 3.59 Å]"}, "lowest_mixture_of_other_formulas": [{"formula": "Ca2CuSi3", "space_group": "Fmmm", "share_of_atoms": 0.545, "formation_energy_eV_per_atom": -0.568, "structure_is_by_analogy": true}, {"formula": "CaCu4Si", "space_group": "Cmmm", "share_of_atoms": 0.273, "formation_energy_eV_per_atom": -0.246, "structure_is_from": "our own calculations"}, {"formula": "CaCu2Si", "space_group": "P6_3/mmc", "share_of_atoms": 0.182, "formation_energy_eV_per_atom": -0.344, "structure_is_from": "Alexandria"}], "energy_above_that_mixture_meV_per_atom": 6}, "structure": {"cell": {"a": 4.094, "b": 4.136, "c": 23.497}, "sites": [["Ca", "2a", 0, 0, 0], ["Ca", "4j", 0.5, 0, 0.1498], ["Cu", "4i", 0, 0, 0.2495], ["Cu", "4j", 0.5, 0, 0.4021], ["Si", "4i", 0, 0, 0.45], ["Si", "4j", 0.5, 0, 0.3026]], "relaxed_in": "r²SCAN", "before_relaxation": {"source": "a calculated one from the Alexandria database", "space_group": "Immm", "cell": {"a": 4.11, "b": 4.156, "c": 23.709}, "sites": [["Ca", "2a", 0, 0, 0], ["Ca", "4j", 0.5, 0, 0.1494], ["Cu", "4i", 0, 0, 0.2498], ["Cu", "4j", 0.5, 0, 0.4023], ["Si", "4i", 0, 0, 0.4504], ["Si", "4j", 0.5, 0, 0.303]]}}, "notes_on_the_results": {"notes": ["The relaxed crystal is itself among the listed phases, one from Alexandria.", "No lower state came from starting with parallel or opposed spins."]}, "run_times": {"relaxation_and_ground_state": ["The learned potential PET-MAD, first guess at the structure, which DFT may not use (11 atoms): 15 s on 4 vCPUs (AMD EPYC).", "r²SCAN single point, 9 runs (11 atoms): from 19 s (200 k-points, light settings) to 37 s (200 k-points, spin-polarised, light settings) on 4 vCPUs (AMD EPYC), summing to 4.0 min.", "r²SCAN single point, 2 runs (22 atoms, 100 k-points, spin-polarised, light settings): 14 s each on 16 vCPUs (AMD EPYC).", "r²SCAN relaxation (11 atoms, 200 k-points, 5 steps): 16 s on 16 vCPUs (AMD EPYC).", "r²SCAN single point with band energies (11 atoms, 240 k-points, bands at 186 k-points): 16 s on 16 vCPUs (AMD EPYC).", "Together these used 33 vCPU-minutes."]}}